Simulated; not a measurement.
{"material": "amorphous SiO₂/largely crystalline HfO₂ with an oxide layer of La", "family": "dipole layers between amorphous silica and largely crystalline hafnia", "design": {"dopant": "La", "codopant": null, "share": 50}, "added_cations_1e14_per_cm2": {"La": 7.26}, "method": "Learned potentials made this structure. NEP89 quenched the two films, and PET-MAD relaxed them, and then, with every mass set to 25 u, melted the middle of the stack at 5000 K, held it at 3200 K for 4.5 ps, cooled it to 1400 K in 9 ps and then to 100 K, and relaxed it. r²SCAN at 500 eV (PAW, Γ point, dipole correction) then relaxed it for up to 12 steps, towards 0.12 eV/Å. Atoms tagged 0 stayed where the potentials put them, and those tagged 2 moved as one body. The undoped stacks' and crystalline oxides' values were calculated beforehand in the DFT code, with the same PAW files. A threshold shift is the vacuum step of a blank, which is the same stack with a layer of HfO₂, less this stack's.", "check_against_measurements": "This method missed its check: for six elements, differences between mean shifts were 0.32 V off, where 0.25 was allowed and predicting no change gives 0.44. That supports a large change's direction, and not its size. The other quantities are unchecked.", "limits": "There is no silicon channel, gate metal or fixed charge, and the layer was put at the interface by hand. The potentials have no explicit long-range electrostatics. PET-MAD's energies favour large dipoles more than r²SCAN's do, so it probably exaggerates differences between layers. The slab's free faces can set its gap. The melt's height is fixed by an assumed volume for each oxide, which the added thickness mostly repeats.", "note": "This is one small glass. Its step scatters from glass to glass by 0.6 to 1.2 V, depending on the layer, so only the mean of many is a prediction. A state's shares are as the DFT code divides it among the atoms, and another division would give other shares.", "zero_of_the_shifts": "The blank only adds HfO₂ to HfO₂, which should shift nothing, yet its vacuum step lies 0.26 ± 0.05 V from that of the stack with no layer, for an unknown cause. So the zero of these shifts is unsure by about that much, and those from the blank were mostly more negative than the measured ones.", "threshold_shift_of_all_cells_V": {"mean": -0.573, "standard_error": 0.06, "cells": 127, "mean_from_the_stack_with_no_layer": -0.309}, "r2SCAN": {"vacuum_step_hafnia_less_silica_eV": 0.195, "slab_gap_eV": 3.889, "highest_filled_state_shares": {"O": 0.95, "Si": 0.0, "Hf": 0.05, "La": 0.0}, "lowest_empty_state_shares": {"O": 0.6, "Si": 0.21, "Hf": 0.01, "La": 0.18}, "threshold_shift_V": -1.745, "largest_force_left_eV_per_angstrom": 0.55, "dopants": {"La": {"effective_coordination_number": 5.32, "oxygen_bond_angstrom": 2.449, "share_of_its_oxygens_on_Si": 0.46, "share_of_its_oxygens_on_Hf": 0.5}}, "Si_O_Si_bridges": 42, "oxygens_on_one_Si": 12, "O_O_bonds": 0}, "structure_from_the_learned_potentials": {"cell_angstrom": [10.5, 10.5, 30.0], "elements": "O O Si O O O O O O O Si O O O Si Si O O Si Si O O Si Si O O Si O Si Si O Si Si Si Si Si O Si Si O Si O Si O O O O O Si O O O O O O Si O O O O O O O Si O O Si O O O O O Hf O O Hf O O O O O Hf Hf Hf O Hf O O O O Hf O O O Hf O O Hf Hf O O O O O O O Hf O O O Hf Hf Hf O O O O O O O O Hf O O O Hf Hf Hf O Hf O Hf O O Hf O O O O Hf Hf Hf O O O O O O La La La O O La O La La O La O O O La O", "tags": "01011101001011010000100101111100011100000000010100001111011111011111100021121221221111222221221111221121121221112112212122112112122221121122122111111111111111111111", "positions_angstrom": [[8.918, 8.432, 8.622], [3.397, 0.34, 12.369], [9.775, 1.052, 7.388], [7.694, 9.862, 10.409], [9.863, 8.828, 11.418], [5.733, 0.804, 11.397], [4.837, 8.443, 8.22], [5.046, 6.463, 17.064], [6.283, 1.078, 8.836], [0.777, 1.049, 6.801], [7.969, 6.093, 12.175], [5.702, 6.305, 5.792], [1.25, 10.374, 10.555], [4.909, 6.527, 10.217], [7.134, 6.383, 6.664], [2.566, 9.923, 11.34], [3.78, 4.45, 5.537], [2.109, 9.531, 5.676], [1.842, 8.138, 6.518], [5.511, 2.351, 8.19], [1.956, 8.668, 12.242], [2.535, 3.349, 7.49], [4.111, 5.93, 6.188], [7.872, 3.704, 10.544], [6.579, 3.515, 7.968], [1.936, 5.825, 12.431], [0.524, 1.243, 10.145], [8.234, 2.608, 17.714], [0.382, 9.032, 12.729], [8.702, 8.573, 10.26], [4.159, 5.885, 7.811], [8.142, 3.76, 7.69], [2.794, 3.078, 9.06], [9.939, 1.321, 12.868], [2.567, 4.481, 11.772], [9.68, 3.499, 17.769], [8.94, 2.442, 7.089], [2.239, 0.499, 6.374], [9.228, 8.556, 7.032], [8.087, 7.658, 6.262], [5.133, 6.892, 8.655], [8.111, 5.044, 6.664], [3.501, 2.99, 6.226], [4.367, 2.756, 9.259], [4.866, 2.257, 6.716], [10.301, 1.93, 11.389], [2.849, 6.98, 5.869], [6.33, 4.228, 10.464], [3.508, 9.333, 8.55], [3.264, 0.193, 7.656], [6.653, 6.576, 8.206], [2.259, 8.384, 8.086], [8.087, 7.19, 10.927], [2.077, 3.29, 12.719], [10.042, 2.507, 13.942], [5.014, 0.118, 12.672], [0.204, 7.961, 6.574], [2.492, 4.291, 10.137], [7.806, 2.109, 10.69], [6.315, 6.025, 12.349], [5.441, 0.793, 14.069], [8.476, 0.683, 13.148], [8.663, 4.085, 9.2], [6.913, 0.798, 10.327], [3.58, 9.483, 10.154], [8.52, 4.605, 11.738], [5.427, 5.317, 11.182], [1.754, 1.984, 9.487], [8.486, 6.462, 13.623], [9.102, 10.183, 6.779], [2.8, 1.732, 5.444], [9.939, 0.973, 9.008], [10.235, 8.016, 24.13], [6.59, 7.886, 18.757], [2.862, 2.153, 19.293], [6.735, 2.768, 24.132], [3.352, 4.976, 18.642], [1.488, 4.061, 24.504], [3.235, 1.293, 22.743], [4.962, 10.462, 20.861], [10.233, 9.267, 22.546], [3.235, 2.766, 24.13], [4.73, 1.113, 19.092], [10.202, 8.957, 20.499], [10.021, 10.201, 18.879], [8.45, 6.482, 19.056], [8.485, 1.622, 24.556], [3.235, 6.544, 22.744], [6.736, 6.543, 22.744], [8.483, 9.311, 24.504], [8.485, 5.43, 23.032], [3.326, 10.131, 18.837], [10.236, 6.545, 22.74], [1.484, 1.62, 24.554], [1.423, 0.694, 18.704], [8.282, 5.407, 20.892], [4.995, 1.158, 17.095], [1.462, 6.343, 19.287], [3.235, 8.017, 24.131], [4.984, 1.62, 24.556], [1.437, 10.388, 20.698], [6.759, 0.144, 18.915], [10.234, 1.294, 22.744], [6.764, 5.208, 18.767], [5.008, 7.917, 20.67], [4.986, 6.87, 24.556], [5.062, 6.47, 19.165], [6.734, 9.266, 22.548], [10.234, 4.018, 22.55], [8.404, 7.961, 20.53], [6.717, 9.145, 20.446], [8.567, 1.153, 19.204], [6.736, 8.015, 24.131], [1.479, 7.822, 20.753], [1.717, 5.016, 20.766], [4.981, 4.061, 24.505], [8.481, 4.063, 24.506], [3.186, 7.435, 18.933], [6.735, 1.294, 22.744], [9.762, 4.861, 18.64], [8.487, 6.87, 24.556], [4.985, 0.18, 23.031], [10.303, 7.514, 18.968], [8.484, 10.416, 20.922], [3.235, 4.017, 22.546], [3.36, 3.853, 20.336], [6.923, 3.997, 20.471], [1.484, 0.181, 23.029], [5.234, 2.798, 20.045], [4.985, 5.431, 23.032], [4.984, 9.311, 24.504], [8.483, 0.182, 23.031], [6.734, 4.016, 22.548], [3.013, 7.336, 15.186], [3.218, 8.924, 20.463], [1.483, 9.311, 24.502], [2.881, 4.374, 15.48], [8.518, 7.01, 17.018], [3.235, 9.265, 22.547], [10.235, 2.767, 24.132], [3.141, 5.962, 16.609], [1.484, 5.431, 23.032], [1.484, 6.87, 24.556], [6.242, 7.802, 15.012], [8.211, 2.552, 20.452], [10.346, 8.339, 14.056], [0.522, 0.121, 13.078], [9.876, 3.8, 16.188], [7.065, 5.767, 15.838], [0.066, 8.437, 16.577], [0.76, 4.462, 14.262], [1.303, 6.403, 17.189], [4.207, 4.748, 12.049], [8.081, 1.951, 15.318], [7.859, 10.084, 15.812], [3.862, 7.246, 13.236], [7.725, 8.952, 13.732], [0.049, 2.265, 18.484], [5.984, 9.226, 16.796], [4.964, 5.192, 20.835], [1.308, 10.287, 16.98], [6.334, 3.494, 15.266], [4.362, 2.442, 15.316], [5.337, 9.039, 12.694]]}, "structure_after_r2SCAN": {"cell_angstrom": [10.5, 10.5, 30.0], "elements": "O O Si O O O O O O O Si O O O Si Si O O Si Si O O Si Si O O Si O Si Si O Si Si Si Si Si O Si Si O Si O Si O O O O O Si O O O O O O Si O O O O O O O Si O O Si O O O O O Hf O O Hf O O O O O Hf Hf Hf O Hf O O O O Hf O O O Hf O O Hf Hf O O O O O O O Hf O O O Hf Hf Hf O O O O O O O O Hf O O O Hf Hf Hf O Hf O Hf O O Hf O O O O Hf Hf Hf O O O O O O La La La O O La O La La O La O O O La O", "tags": "01011101001011010000100101111100011100000000010100001111011111011111100021121221221111222221221111221121121221112112212122112112122221121122122111111111111111111111", "positions_angstrom": [[8.918, 8.432, 8.622], [3.289, 0.447, 12.287], [9.775, 1.052, 7.388], [7.608, 9.832, 10.391], [9.782, 8.912, 11.443], [5.643, 0.874, 11.313], [4.837, 8.443, 8.22], [4.495, 6.94, 16.999], [6.283, 1.078, 8.836], [0.777, 1.049, 6.801], [8.002, 6.093, 12.086], [5.702, 6.305, 5.792], [1.192, 10.369, 10.528], [4.894, 6.543, 10.208], [7.134, 6.383, 6.664], [2.494, 9.928, 11.333], [3.78, 4.45, 5.537], [2.109, 9.531, 5.676], [1.842, 8.138, 6.518], [5.511, 2.351, 8.19], [1.85, 8.74, 12.293], [2.535, 3.349, 7.49], [4.111, 5.93, 6.188], [7.826, 3.699, 10.518], [6.579, 3.515, 7.968], [1.72, 5.808, 12.322], [0.523, 1.265, 10.136], [7.533, 2.787, 17.243], [0.288, 9.172, 12.77], [8.691, 8.598, 10.248], [4.159, 5.885, 7.811], [8.142, 3.76, 7.69], [2.794, 3.078, 9.06], [9.84, 1.403, 12.807], [2.515, 4.511, 11.798], [8.867, 3.818, 17.401], [8.94, 2.442, 7.089], [2.239, 0.499, 6.374], [9.228, 8.556, 7.032], [8.087, 7.658, 6.262], [5.133, 6.892, 8.655], [8.111, 5.044, 6.664], [3.501, 2.99, 6.226], [4.367, 2.756, 9.259], [4.866, 2.257, 6.716], [10.303, 2.016, 11.345], [2.849, 6.98, 5.869], [6.281, 4.233, 10.484], [3.508, 9.333, 8.55], [3.264, 0.193, 7.656], [6.653, 6.576, 8.206], [2.259, 8.384, 8.086], [8.125, 7.163, 10.826], [2.172, 3.315, 12.806], [9.77, 2.644, 13.821], [4.896, 0.323, 12.636], [0.204, 7.961, 6.574], [2.49, 4.262, 10.159], [7.783, 2.11, 10.662], [6.362, 6.095, 12.285], [5.302, 1.209, 13.918], [8.389, 0.686, 12.945], [8.663, 4.085, 9.2], [6.885, 0.798, 10.328], [3.521, 9.456, 10.159], [8.504, 4.572, 11.712], [5.403, 5.356, 11.203], [1.767, 1.963, 9.458], [8.655, 6.462, 13.468], [9.102, 10.183, 6.779], [2.8, 1.732, 5.444], [9.939, 0.973, 9.008], [9.513, 8.554, 23.974], [5.943, 8.28, 18.781], [2.097, 2.728, 19.137], [6.013, 3.307, 23.976], [2.675, 5.569, 18.542], [0.766, 4.6, 24.348], [2.513, 1.831, 22.587], [4.26, 10.992, 20.691], [9.511, 9.806, 22.39], [2.513, 3.305, 23.974], [4.014, 1.676, 18.8], [9.513, 9.443, 20.365], [9.31, 10.627, 18.684], [7.702, 6.987, 19.019], [7.763, 2.161, 24.401], [2.513, 7.082, 22.589], [6.014, 7.081, 22.588], [7.761, 9.85, 24.348], [7.763, 5.969, 22.876], [2.6, 10.732, 18.675], [9.514, 7.084, 22.585], [0.762, 2.159, 24.399], [0.712, 1.257, 18.568], [7.577, 5.868, 20.733], [4.145, 2.025, 16.884], [0.904, 6.943, 19.153], [2.513, 8.556, 23.976], [4.263, 2.159, 24.4], [0.689, 10.953, 20.547], [6.001, 0.556, 18.652], [9.512, 1.833, 22.588], [5.99, 5.656, 18.663], [4.293, 8.438, 20.591], [4.264, 7.409, 24.4], [4.345, 6.964, 19.111], [6.012, 9.805, 22.392], [9.512, 4.556, 22.394], [7.718, 8.492, 20.474], [5.986, 9.676, 20.33], [7.79, 1.539, 18.945], [6.014, 8.554, 23.975], [0.838, 8.41, 20.58], [0.988, 5.564, 20.587], [4.259, 4.6, 24.349], [7.76, 4.601, 24.35], [2.58, 8.06, 18.761], [6.013, 1.832, 22.589], [8.548, 5.235, 18.099], [7.765, 7.409, 24.401], [4.263, 0.719, 22.876], [9.59, 7.867, 18.901], [7.748, 10.962, 20.731], [2.513, 4.556, 22.39], [2.625, 4.358, 20.204], [6.165, 4.458, 20.326], [0.762, 0.72, 22.873], [4.474, 3.301, 19.906], [4.263, 5.97, 22.876], [4.262, 9.85, 24.349], [7.762, 0.72, 22.875], [6.013, 4.554, 22.392], [2.784, 7.89, 15.099], [2.575, 9.536, 20.308], [0.761, 9.85, 24.346], [2.406, 4.936, 15.326], [7.655, 7.683, 16.969], [2.513, 9.804, 22.391], [9.513, 3.305, 23.976], [2.568, 6.514, 16.492], [0.762, 5.97, 22.876], [0.762, 7.409, 24.401], [5.968, 7.595, 14.74], [7.437, 3.045, 20.051], [10.106, 8.581, 14.082], [0.485, 0.268, 13.072], [9.121, 4.175, 15.829], [6.663, 5.718, 16.073], [-0.624, 9.026, 16.545], [0.302, 4.736, 14.068], [0.713, 6.961, 17.048], [4.154, 4.881, 12.089], [7.477, 2.132, 14.86], [7.573, 10.189, 15.519], [3.868, 7.377, 13.362], [7.617, 8.906, 13.587], [-0.684, 2.786, 18.252], [5.749, 9.069, 16.587], [4.238, 5.691, 20.726], [0.608, 10.862, 16.837], [5.865, 3.897, 14.956], [3.775, 2.916, 14.837], [5.247, 9.254, 12.787]]}, "run_times": ["melt and quench of 2 cells with the learned potential PET-MAD, 64 runs (164 atoms): 2,375 to 5,383 s each on 4 vCPUs (AMD EPYC, Intel Xeon).", "r²SCAN relaxation, 128 runs (164 atoms): 133 to 978 s each on 16 vCPUs (AMD EPYC, Intel Xeon).", "HSE06 single point, 4 runs (164 atoms): 462 to 799 s each on 16 vCPUs (AMD EPYC, Intel Xeon)."]}